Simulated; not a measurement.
{"formula": "Ir2VGa", "space_group": "P4/mmm", "property": "orbital make-up of the electronic states", "method": {"name": "r²SCAN, with Löwdin's projections of the states", "program": "our DFT code", "known_error": "In our tests on 61 crystals, our DFT code and VASP agreed within 0.05 eV on a centre and 1 point on a share nine times in ten, but another choice of orbitals often changes a share by 10 to 60% of itself, and typically moves a centre by 0.1 eV, or by 0.3 for an early metal's d and 0.7 for a metal's p."}, "notes": ["Our DFT code projects the states on free atoms' orbitals, made orthogonal by Löwdin's method, and our own script averages over energy, so counts and shares are approximate.", "A shell's centre is the mean energy of the middle 80% of its filled states, over all its element's atoms, and its marks are the means around their 10% and 90% points. Its count includes its share of the bonds, so a formally empty shell has one too.", "Energies are from the Fermi level, and states are counted down to −12 eV, or −17 for V 3d, Ga 4s and Ga 4p. A shell may have gaps between its marks, so its centre is a mean and needn't be a level. Weight in a distant band can pull a mark far out, and the centre too.", "Densities of states are of both spins, and are converged to about 5%, except beside narrow peaks and in dips. Those at the Fermi level are averaged over about 0.1 eV, so beside a steep edge they take in its tail.", "The rest of the states lies in shells that aren't named, such as most elements' outer s, or in no orbital, as between the atoms. Most metals' empty p shells aren't projected on, so their neighbours' counts and shares take in part of that weight.", "These states are calculated without spin–orbit coupling, which would split Ir 5d.", "The remaining notes are on the crystal's structure and ground state.", "r²SCAN can give a metal moments that are too large, or that the real one lacks, and can choose the wrong order."], "caution": "The crystal's structure or ground state is in some doubt; see the notes after the results.", "structure": {"cell": {"a": 2.822, "c": 6.927}, "sites": [["Ir", "2g", 0, 0, 0.2513], ["V", "1c", 0.5, 0.5, 0], ["Ga", "1d", 0.5, 0.5, 0.5]], "relaxed_in": "r²SCAN", "starting_structure": "a calculated one from the Alexandria database"}, "values": {"filled_shells": {"Ir 5d": {"electrons_per_atom": 8.0, "centre_eV": -3.41, "lower_mark_eV": -5.8, "upper_mark_eV": -1.2}, "V 3d": {"electrons_per_atom": 3.8, "centre_eV": -2.4, "lower_mark_eV": -5.1, "upper_mark_eV": -0.4}, "Ga 4s": {"electrons_per_atom": 1.0, "centre_eV": -8.22, "lower_mark_eV": -11.3, "upper_mark_eV": -3.1}, "Ga 4p": {"electrons_per_atom": 2.3, "centre_eV": -5.15, "lower_mark_eV": -9.4, "upper_mark_eV": -1.4}}, "states_at_the_fermi_level_per_eV_per_atom": 0.39, "mean_states_per_eV_per_atom_in_ranges_from_the_fermi_level": {"−1.5 to 0 eV": 0.66, "−0.3 to 0 eV": 0.47, "0 to 0.3 eV": 0.41, "0 to 1.5 eV": 0.73}, "shares_at_the_fermi_level_percent": {"V 3d": 50, "Ir 5d": 36, "Ga 4p": 5, "Ga 4s": 1, "the rest": 8}, "states_at_the_fermi_level_per_eV_per_atom_of_its_element": {"Ir 5d": 0.28, "V 3d": 0.78, "Ga 4s": 0.018, "Ga 4p": 0.083}}, "ground_state": {"method": "r²SCAN", "program": "our DFT code", "energy_above_hull_meV_per_atom": 7, "magnetic_order": "antiferromagnetic"}, "notes_on_the_results": {"notes": ["Within 1.5 eV of the Fermi level the density of states, per eV and atom and averaged over about 0.1 eV, is highest (1.26) at the upper end of that range. Within 1.5 eV of the Fermi level it is lowest (0.37) at +0.10 eV.", "The remaining notes are on the crystal's structure and ground state.", "In its magnetic order, a distortion shifts atoms by up to 0.03 Å, which is averaged out in the structure that is given."]}, "run_times": {"this_property": ["Our DFT code, r²SCAN single point with density of states (16 atoms, 225 k-points, 1,700-point k-mesh for the density of states, spin-polarised): 73 s on 16 vCPUs (AMD EPYC)."]}}